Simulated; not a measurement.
{"material": "YH₂ on Si(110)", "family": "metallic compounds on silicon and germanium", "design": {"semiconductor": "Si", "face": "(110)", "contact": "YH2"}, "name": "YH₂ on Si(110)", "semiconductor": "Si", "semiconductor_face": "(110)", "contact": "YH2", "contact_structure": "relaxed from COD 9009050", "contact_space_group": "Fm-3m", "spin": "none, so any magnetic order is left out", "terminating_element": null, "segregated_element": null, "method": "Periodic cells of alternating semiconductor and contact, each with two interfaces and its own orientation of the contact, which takes the strain. The learned potential PET-MAD chose each cell's endings and arrangement. Our DFT code then relaxed all but the semiconductor's middle in r²SCAN (PAW, 480 eV). A barrier joins r²SCAN's Fermi level to the bulk's HSE06 band edges through the electrostatic potential in that middle, with spin–orbit coupling in the valence edge. It and the interface energy are means of the cell's two interfaces. The interface energy is against the bulk semiconductor and the strained contact, whose strain energy is the learned potential's, at the chemical potentials given, which are in the middle of any range that is left free, and against the pure element for any added atoms. That with no reservoir has each cell at the potentials that favour it least, of those that the two crystals allow. A relaxation has settled once its forces are under 0.12 eV/Å and the next step promises under 0.03 eV, or once they are under 0.35 eV/Å and two steps have gained under 0.03 eV.", "check_against_measurements": {"summary": "This method failed its comparison with measurements on such contacts. Against published barriers of 12 compound contacts on Si and Ge, half of them sputtered nitrides and most with one reading, it was 0.30 eV off (root mean square). The difference between two contacts was 0.36 eV off, which is worse than the 0.26 eV of predicting none, and had the right sign in only 7 of 18 pairs that differ by 0.2 eV or more. Three of the nitrides, including the worst miss, had an amorphous layer at the interface, which the calculation lacks, but it fails without them too. SiGe and interface energies are unchecked. So these values are this method's, and aren't known to be a real contact's.", "properties": {}}, "notes": ["every interface is clean and at 0 K; the search lets the outer 3 to 4 Å of each crystal mix, which for a reactive metal can take up most or all of the contact, as that may be only 11 Å thick", "the search is short and can miss the lowest arrangement, and the barriers have no image lowering or band bending", "the k-mesh is shifted to leave out the zone's centre, so states at a band's very edge aren't sampled; a negative barrier means that the Fermi level lies in the band, and its size is rough", "VASP supplied the band edges' small steps from the k-mesh to the true extrema, and the spin–orbit shift"], "caution": "Some of these results are doubtful; see the notes after them.", "electron_barrier_eV": 0.44, "hole_barrier_eV": 0.68, "hse06_band_gap_eV": 1.12, "interface_energy_J_per_m2": 0.68, "interface_energy_with_no_reservoir_J_per_m2": 1.19, "values_are": "means over the cells", "cells_without_a_result": 0, "barrier_standard_error_eV": 0.12, "barrier_standard_error_is": "from these cells' scatter", "chemical_potentials_against_the_elements_eV": {"Si": 0.0, "Y": -1.22, "H": -0.61}, "cells": [{"contact_face": "(110)", "contact_strains_percent": [4.6, 4.6], "area_angstrom2": 41.8, "formula": "H28Si52Y16", "electron_barrier_eV": 0.11, "hole_barrier_eV": 1.01, "interface_energy_J_per_m2": 0.47, "k_mesh": [4, 4, 1], "largest_force_eV_per_angstrom": 0.116, "relaxation_settled": true, "thickest_mixed_layer_angstrom": 0.0, "contact_atoms": 44, "contact_atoms_over_3.6_angstrom_from_the_semiconductors": 24, "structure_from_the_learned_potential": {"lattice_angstrom": [[3.846, 5.44, 0.0], [-3.846, 5.44, 0.0], [1.87, 2.702, 37.962]], "species": ["H", "H", "H", "H", "Y", "Y", "H", "H", "Y", "Y", "Si", "Si", "Si", "Si", "Si", "Si", "Si", "Si", "Si", "Si", "Si", "Si", "Si", "Si", "Si", "Si", "Si", "Si", "Si", "Si", "Si", "Si", "Si", "Si", "Si", "Si", "Si", "Si", "Si", "Si", "Si", "Si", "Si", "Si", "Si", "Si", "Si", "Si", "Si", "Si", "Si", "Si", "Si", "Si", "Si", "Si", "Si", "Si", "Si", "Si", "Si", "Si", "Y", "Y", "H", "H", "Y", "Y", "H", "H", "H", "H", "Y", "Y", "H", "H", "H", "H", "Y", "Y", "H", "H", "H", "H", "Y", "Y", "H", "H", "H", "H", "Y", "Y", "H", "H", "H", "H"], "cartesian_positions_angstrom": [[-1.95, 6.915, -14.569], [1.995, 6.915, -14.568], [-1.894, 4.147, -14.477], [1.942, 4.145, -14.477], [0.024, 2.751, -14.333], [0.023, 8.19, -14.313], [0.022, 6.156, -13.656], [0.022, 1.042, -13.106], [1.945, 5.581, -12.771], [-1.904, 5.581, -12.771], [-1.879, 8.118, -11.572], [1.917, 8.118, -11.572], [0.019, 3.932, -11.407], [0.019, 9.403, -11.388], [-1.904, 6.806, -9.62], [1.929, 6.806, -9.62], [0.012, 5.435, -9.615], [0.012, 0.021, -9.6], [1.934, 2.731, -7.695], [-1.919, 2.732, -7.696], [0.008, 4.078, -7.689], [0.008, 9.527, -7.686], [-1.916, 6.798, -5.773], [1.926, 6.799, -5.773], [-3.843, 5.445, -5.763], [0.004, 5.44, -5.767], [0.0, 9.519, -3.846], [0.0, 4.08, -3.846], [1.923, 2.72, -3.846], [-1.923, 2.72, -3.846], [-1.923, 6.8, -1.923], [1.923, 6.8, -1.923], [-3.846, 5.44, -1.923], [0.0, 5.44, -1.923], [0.0, 9.519, 0.0], [0.0, 4.08, 0.0], [-1.923, 8.159, 0.0], [-1.923, 2.72, 0.0], [-1.923, 6.8, 1.923], [1.923, 6.8, 1.923], [-3.846, 5.44, 1.923], [0.0, 5.44, 1.923], [0.0, 9.519, 3.846], [0.0, 4.08, 3.846], [-1.923, 8.159, 3.846], [-1.923, 2.72, 3.846], [-1.928, 6.794, 5.769], [1.922, 6.794, 5.77], [-3.85, 5.435, 5.768], [-0.003, 5.44, 5.765], [-0.006, 4.076, 7.683], [-0.007, 9.507, 7.686], [-1.928, 2.722, 7.694], [1.913, 2.721, 7.693], [-0.011, 5.444, 9.604], [-0.01, 10.859, 9.616], [-1.939, 6.79, 9.615], [1.919, 6.789, 9.615], [-0.014, 3.946, 11.393], [-0.014, 9.356, 11.408], [-1.96, 8.1, 11.567], [1.935, 8.099, 11.568], [-1.937, 5.564, 12.772], [1.908, 5.564, 12.771], [-0.014, 6.462, 13.107], [-0.015, 0.678, 13.69], [-0.017, 2.729, 14.309], [-0.018, 8.171, 14.326], [-1.941, 4.121, 14.478], [1.909, 4.121, 14.479], [-1.89, 6.902, 14.567], [1.855, 6.902, 14.567], [-1.93, 5.457, 16.304], [1.898, 5.458, 16.305], [-0.018, 9.56, 16.235], [-0.017, 4.1, 16.226], [-0.02, 1.39, 16.223], [-0.018, 6.815, 16.24], [-0.019, 8.184, 18.069], [-0.018, 2.743, 18.064], [-1.943, 6.858, 18.064], [1.903, 6.862, 18.064], [1.901, 4.07, 18.072], [-1.943, 4.07, 18.073], [-1.945, 5.463, 19.896], [1.9, 5.465, 19.891], [-0.023, 9.582, 19.898], [-0.023, 4.14, 19.898], [-0.023, 1.348, 19.892], [-0.026, 6.788, 19.894], [-0.034, 8.178, 21.655], [-0.017, 2.737, 21.655], [-1.95, 6.821, 21.736], [1.896, 6.841, 21.725], [1.895, 4.095, 21.724], [-1.952, 4.108, 21.743]]}, "structure_relaxed_in_r2scan": {"lattice_angstrom": [[3.846, 5.44, 0.0], [-3.846, 5.44, 0.0], [1.881, 2.7, 37.939]], "species": ["H", "H", "H", "H", "Y", "Y", "H", "H", "Y", "Y", "Si", "Si", "Si", "Si", "Si", "Si", "Si", "Si", "Si", "Si", "Si", "Si", "Si", "Si", "Si", "Si", "Si", "Si", "Si", "Si", "Si", "Si", "Si", "Si", "Si", "Si", "Si", "Si", "Si", "Si", "Si", "Si", "Si", "Si", "Si", "Si", "Si", "Si", "Si", "Si", "Si", "Si", "Si", "Si", "Si", "Si", "Si", "Si", "Si", "Si", "Si", "Si", "Y", "Y", "H", "H", "Y", "Y", "H", "H", "H", "H", "Y", "Y", "H", "H", "H", "H", "Y", "Y", "H", "H", "H", "H", "Y", "Y", "H", "H", "H", "H", "Y", "Y", "H", "H", "H", "H"], "cartesian_positions_angstrom": [[-1.937, 6.911, -14.575], [1.974, 6.913, -14.576], [-1.883, 4.11, -14.485], [1.917, 4.113, -14.484], [0.021, 2.719, -14.369], [0.013, 8.208, -14.342], [0.016, 6.303, -13.443], [0.015, 1.12, -12.973], [1.95, 5.575, -12.806], [-1.921, 5.572, -12.808], [-1.888, 8.127, -11.597], [1.916, 8.127, -11.595], [0.014, 3.952, -11.393], [0.014, 9.406, -11.366], [-1.911, 6.795, -9.639], [1.927, 6.797, -9.637], [0.009, 5.428, -9.595], [0.008, 0.008, -9.58], [1.93, 2.719, -7.707], [-1.919, 2.72, -7.705], [0.006, 4.075, -7.678], [0.005, 9.518, -7.671], [-1.919, 6.8, -5.776], [1.925, 6.8, -5.776], [-3.843, 5.439, -5.76], [0.003, 5.436, -5.763], [0.0, 9.519, -3.846], [0.0, 4.08, -3.846], [1.923, 2.72, -3.846], [-1.923, 2.72, -3.846], [-1.923, 6.8, -1.923], [1.923, 6.8, -1.923], [-3.846, 5.44, -1.923], [0.0, 5.44, -1.923], [0.0, 9.519, 0.0], [0.0, 4.08, 0.0], [-1.923, 8.159, 0.0], [-1.923, 2.72, 0.0], [-1.923, 6.8, 1.923], [1.923, 6.8, 1.923], [-3.846, 5.44, 1.923], [0.0, 5.44, 1.923], [0.0, 9.519, 3.846], [0.0, 4.08, 3.846], [-1.923, 8.159, 3.846], [-1.923, 2.72, 3.846], [-1.927, 6.796, 5.776], [1.922, 6.796, 5.776], [-3.848, 5.432, 5.764], [-0.003, 5.435, 5.761], [-0.005, 4.07, 7.672], [-0.005, 9.506, 7.679], [-1.927, 2.711, 7.706], [1.917, 2.712, 7.706], [-0.008, 5.436, 9.583], [-0.007, 10.855, 9.598], [-1.935, 6.785, 9.637], [1.92, 6.784, 9.637], [-0.011, 3.949, 11.367], [-0.01, 9.374, 11.395], [-1.954, 8.112, 11.599], [1.935, 8.11, 11.6], [-1.924, 5.558, 12.807], [1.898, 5.555, 12.81], [-0.013, 6.54, 12.979], [-0.013, 0.835, 13.461], [-0.019, 2.749, 14.344], [-0.011, 8.14, 14.374], [-1.962, 4.095, 14.487], [1.933, 4.094, 14.489], [-1.904, 6.895, 14.58], [1.877, 6.892, 14.578], [-1.912, 5.461, 16.322], [1.879, 5.466, 16.321], [-0.019, 9.582, 16.245], [-0.014, 4.125, 16.241], [-0.014, 1.371, 16.227], [-0.018, 6.811, 16.255], [-0.02, 8.188, 18.068], [-0.017, 2.743, 18.061], [-1.948, 6.877, 18.067], [1.911, 6.884, 18.073], [1.908, 4.044, 18.067], [-1.946, 4.04, 18.078], [-1.944, 5.464, 19.884], [1.899, 5.467, 19.877], [-0.015, 9.604, 19.873], [-0.028, 4.157, 19.877], [-0.026, 1.319, 19.869], [-0.018, 6.763, 19.878], [-0.051, 8.183, 21.623], [0.003, 2.741, 21.622], [-1.944, 6.846, 21.703], [1.896, 6.862, 21.7], [1.897, 4.09, 21.692], [-1.944, 4.09, 21.718]]}}, {"contact_face": "(100)", "contact_strains_percent": [4.6, -1.4], "area_angstrom2": 83.7, "formula": "H60Si115Y36", "electron_barrier_eV": 0.39, "hole_barrier_eV": 0.73, "interface_energy_J_per_m2": 0.73, "rough_electron_barriers_at_the_semiconductors_upper_and_lower_faces_from_the_field_in_its_middle_eV": [0.5, 0.28], "k_mesh": [6, 2, 1], "largest_force_eV_per_angstrom": 0.057, "relaxation_settled": true, "thickest_mixed_layer_angstrom": 0.0, "contact_atoms": 96, "contact_atoms_over_3.6_angstrom_from_the_semiconductors": 70, "structure_from_the_learned_potential": {"lattice_angstrom": [[0.0, 5.44, 0.0], [-15.386, 0.0, 0.0], [5.429, -2.564, 42.585]], "species": ["Y", "Y", "Y", "Y", "Y", "Y", "H", "H", "H", "H", "H", "H", "H", "H", "H", "H", "H", "H", "Y", "Y", "Y", "Y", "Y", "Y", "Si", "Si", "Si", "Si", "Si", "Si", "Si", "Si", "Si", "Si", "Si", "Si", "Si", "Si", "Si", "Si", "Si", "Si", "Si", "Si", "Si", "Si", "Si", "Si", "Si", "Si", "Si", "Si", "Si", "Si", "Si", "Si", "Si", "Si", "Si", "Si", "Si", "Si", "Si", "Si", "Si", "Si", "Si", "Si", "Si", "Si", "Si", "Si", "Si", "Si", "Si", "Si", "Si", "Si", "Si", "Si", "Si", "Si", "Si", "Si", "Si", "Si", "Si", "Si", "Si", "Si", "Si", "Si", "Si", "Si", "Si", "Si", "Si", "Si", "Si", "Si", "Si", "Si", "Si", "Si", "Si", "Si", "Si", "Si", "Si", "Si", "Si", "Si", "Si", "Si", "Si", "Si", "Si", "Si", "Si", "Si", "Si", "Si", "Si", "Si", "Si", "Si", "Si", "Si", "Si", "Si", "Si", "Si", "Si", "Si", "Si", "Si", "Si", "Si", "Si", "Y", "Y", "Y", "Y", "Y", "Y", "H", "H", "H", "H", "H", "H", "H", "H", "H", "H", "H", "H", "Y", "Y", "Y", "Y", "Y", "Y", "H", "H", "H", "H", "H", "H", "H", "H", "H", "H", "H", "H", "Y", "Y", "Y", "Y", "Y", "Y", "H", "H", "H", "H", "H", "H", "H", "H", "H", "H", "H", "H", "Y", "Y", "Y", "Y", "Y", "Y", "H", "H", "H", "H", "H", "H", "H", "H", "H", "H", "H", "H"], "cartesian_positions_angstrom": [[-5.757, 3.19, -18.482], [-13.45, 0.506, -18.443], [-8.308, 0.494, -18.461], [-3.207, 0.496, -18.46], [-10.853, 3.24, -18.368], [-0.66, 3.243, -18.366], [-4.47, 4.5, -17.183], [-7.045, 4.496, -17.183], [-12.196, 1.858, -17.156], [-14.703, 1.858, -17.155], [-7.031, 1.835, -17.151], [-4.485, 1.835, -17.148], [-9.508, 4.615, -17.123], [-2.008, 4.615, -17.122], [-12.177, 4.629, -17.113], [-14.723, 4.632, -17.111], [-2.017, 1.883, -17.103], [-9.497, 1.882, -17.104], [-5.757, 0.401, -16.032], [-10.859, 0.553, -15.93], [-0.654, 0.553, -15.927], [-13.448, 3.229, -15.84], [-3.354, 3.192, -15.769], [-8.155, 3.189, -15.767], [-0.737, 3.289, -14.707], [-10.772, 3.287, -14.708], [-3.805, 0.165, -13.794], [-7.705, 0.164, -13.792], [-13.448, 1.073, -13.772], [-5.753, 1.732, -13.639], [-1.778, 1.464, -13.364], [-9.73, 1.46, -13.364], [-11.505, 5.158, -13.296], [-0.005, 5.162, -13.295], [-3.799, 4.252, -11.721], [-7.715, 4.249, -11.72], [-13.45, 2.498, -11.66], [-5.756, 2.906, -11.634], [-1.944, 2.761, -11.444], [-9.571, 2.759, -11.443], [-11.577, 3.937, -11.364], [-15.322, 3.937, -11.364], [-5.759, 1.452, -9.711], [-3.864, 0.038, -9.689], [-7.655, 0.037, -9.689], [-13.452, 1.32, -9.613], [-1.933, 1.347, -9.574], [-9.585, 1.345, -9.574], [-11.534, 5.422, -9.544], [-15.372, 5.423, -9.545], [-3.856, 4.103, -7.743], [-7.67, 4.103, -7.743], [-5.763, 2.732, -7.728], [-13.456, 2.719, -7.699], [-1.935, 2.729, -7.674], [-9.591, 2.727, -7.675], [-0.001, 4.067, -7.644], [-11.524, 4.066, -7.644], [-13.459, 1.359, -5.772], [-9.598, 1.359, -5.762], [-5.765, 1.372, -5.79], [-1.933, 1.359, -5.763], [-11.532, 0.009, -5.75], [-7.68, -0.002, -5.786], [-3.853, -0.002, -5.787], [-0.001, 0.009, -5.75], [-11.539, 4.08, -3.846], [-7.693, 4.08, -3.846], [-3.846, 4.08, -3.846], [0.0, 4.08, -3.846], [-9.616, 2.72, -3.846], [-5.77, 2.72, -3.846], [-1.923, 2.72, -3.846], [-13.462, 2.72, -3.846], [-9.616, 1.36, -1.923], [-5.77, 1.36, -1.923], [-1.923, 1.36, -1.923], [-13.462, 1.36, -1.923], [-7.693, 0.0, -1.923], [-3.846, 0.0, -1.923], [0.0, 0.0, -1.923], [-11.539, 0.0, -1.923], [-7.693, 4.08, 0.0], [-3.846, 4.08, 0.0], [0.0, 4.08, 0.0], [-11.539, 4.08, 0.0], [-5.77, 2.72, 0.0], [-1.923, 2.72, 0.0], [-13.462, 2.72, 0.0], [-9.616, 2.72, 0.0], [-5.77, 1.36, 1.923], [-1.923, 1.36, 1.923], [-13.462, 1.36, 1.923], [-9.616, 1.36, 1.923], [-3.846, 0.0, 1.923], [0.0, 0.0, 1.923], [-11.539, 0.0, 1.923], [-7.693, 0.0, 1.923], [-3.846, 4.08, 3.846], [0.0, 4.08, 3.846], [-11.539, 4.08, 3.846], [-7.693, 4.08, 3.846], [-1.923, 2.72, 3.846], [-13.462, 2.72, 3.846], [-9.616, 2.72, 3.846], [-5.77, 2.72, 3.846], [-1.918, 1.341, 5.738], [-13.46, 1.347, 5.764], [-9.621, 1.368, 5.786], [-5.784, 1.373, 5.791], [0.007, -0.019, 5.792], [-11.541, -0.013, 5.788], [-7.702, 0.008, 5.767], [-3.858, 0.014, 5.74], [-3.866, 4.072, 7.627], [-1.919, 2.715, 7.628], [-15.376, 4.033, 7.718], [-11.545, 4.058, 7.722], [-5.794, 2.754, 7.721], [-9.621, 2.728, 7.725], [-7.704, 4.126, 7.714], [-13.464, 2.664, 7.711], [-3.897, 0.078, 9.468], [-1.892, 1.264, 9.466], [-13.499, 1.209, 9.586], [-7.676, 0.136, 9.596], [-11.534, 5.373, 9.684], [-9.642, 1.413, 9.688], [-0.024, 5.255, 9.742], [-5.764, 1.528, 9.745], [-3.804, 4.234, 11.381], [-1.985, 2.541, 11.383], [-13.466, 2.364, 11.574], [-7.712, 4.416, 11.584], [-11.602, 4.021, 11.644], [-9.586, 2.761, 11.651], [-15.37, 3.874, 11.801], [-5.805, 2.902, 11.81], [-2.897, 0.66, 12.748], [-10.587, 0.658, 13.673], [-5.558, 0.552, 13.747], [-0.241, 0.771, 13.744], [-2.917, 3.371, 13.965], [-7.967, 3.221, 14.007], [-13.213, 3.541, 14.006], [-11.83, 2.042, 14.99], [-9.35, 4.72, 14.995], [-1.549, 2.038, 15.106], [-4.259, 4.72, 15.113], [-11.825, 4.855, 15.105], [-9.353, 1.909, 15.11], [-6.742, 4.688, 15.129], [-14.444, 2.078, 15.124], [-1.556, 4.746, 15.125], [-4.255, 2.013, 15.137], [-14.478, 4.89, 15.142], [-6.71, 1.873, 15.148], [-2.901, 0.656, 16.35], [-10.588, 3.379, 16.399], [-13.131, 0.71, 16.413], [-8.05, 0.607, 16.422], [-0.331, 3.41, 16.439], [-5.473, 3.347, 16.448], [-4.177, 1.986, 17.706], [-1.627, 4.77, 17.702], [-9.318, 2.007, 17.703], [-6.748, 4.724, 17.722], [-14.437, 2.036, 17.708], [-11.858, 4.759, 17.696], [-6.758, 1.979, 17.719], [-4.181, 4.748, 17.693], [-11.852, 2.04, 17.7], [-9.327, 4.718, 17.708], [-1.624, 2.012, 17.687], [-14.428, 4.782, 17.704], [-8.031, 3.361, 18.999], [-5.464, 0.644, 19.001], [-13.144, 3.395, 18.98], [-10.586, 0.66, 19.0], [-2.902, 3.376, 18.976], [-0.334, 0.67, 18.988], [-4.181, 4.73, 20.283], [-1.622, 2.02, 20.268], [-9.308, 4.739, 20.294], [-6.743, 2.012, 20.297], [-14.432, 4.746, 20.27], [-11.866, 2.031, 20.282], [-6.748, 4.733, 20.298], [-4.183, 2.018, 20.282], [-11.864, 4.741, 20.287], [-9.311, 2.016, 20.3], [-1.62, 4.74, 20.267], [-14.428, 2.027, 20.27], [-8.024, 0.657, 21.594], [-5.459, 3.377, 21.589], [-13.145, 0.66, 21.56], [-10.588, 3.383, 21.593], [-2.901, 0.654, 21.561], [-0.33, 3.372, 21.551], [-4.175, 2.005, 22.863], [-1.618, 4.732, 22.829], [-9.323, 2.005, 22.883], [-6.723, 4.765, 22.879], [-14.432, 2.007, 22.832], [-11.867, 4.762, 22.878], [-6.724, 2.002, 22.882], [-4.179, 4.756, 22.875], [-11.87, 2.007, 22.867], [-9.323, 4.767, 22.881], [-1.615, 2.004, 22.832], [-14.428, 4.733, 22.828]]}, "structure_relaxed_in_r2scan": {"lattice_angstrom": [[0.0, 5.44, 0.0], [-15.386, 0.0, 0.0], [5.426, -2.558, 42.556]], "species": ["Y", "Y", "Y", "Y", "Y", "Y", "H", "H", "H", "H", "H", "H", "H", "H", "H", "H", "H", "H", "Y", "Y", "Y", "Y", "Y", "Y", "Si", "Si", "Si", "Si", "Si", "Si", "Si", "Si", "Si", "Si", "Si", "Si", "Si", "Si", "Si", "Si", "Si", "Si", "Si", "Si", "Si", "Si", "Si", "Si", "Si", "Si", "Si", "Si", "Si", "Si", "Si", "Si", "Si", "Si", "Si", "Si", "Si", "Si", "Si", "Si", "Si", "Si", "Si", "Si", "Si", "Si", "Si", "Si", "Si", "Si", "Si", "Si", "Si", "Si", "Si", "Si", "Si", "Si", "Si", "Si", "Si", "Si", "Si", "Si", "Si", "Si", "Si", "Si", "Si", "Si", "Si", "Si", "Si", "Si", "Si", "Si", "Si", "Si", "Si", "Si", "Si", "Si", "Si", "Si", "Si", "Si", "Si", "Si", "Si", "Si", "Si", "Si", "Si", "Si", "Si", "Si", "Si", "Si", "Si", "Si", "Si", "Si", "Si", "Si", "Si", "Si", "Si", "Si", "Si", "Si", "Si", "Si", "Si", "Si", "Si", "Y", "Y", "Y", "Y", "Y", "Y", "H", "H", "H", "H", "H", "H", "H", "H", "H", "H", "H", "H", "Y", "Y", "Y", "Y", "Y", "Y", "H", "H", "H", "H", "H", "H", "H", "H", "H", "H", "H", "H", "Y", "Y", "Y", "Y", "Y", "Y", "H", "H", "H", "H", "H", "H", "H", "H", "H", "H", "H", "H", "Y", "Y", "Y", "Y", "Y", "Y", "H", "H", "H", "H", "H", "H", "H", "H", "H", "H", "H", "H"], "cartesian_positions_angstrom": [[-5.759, 3.202, -18.517], [-13.449, 0.499, -18.445], [-8.31, 0.496, -18.488], [-3.206, 0.498, -18.486], [-10.843, 3.235, -18.38], [-0.67, 3.238, -18.376], [-4.472, 4.511, -17.195], [-7.044, 4.51, -17.197], [-12.203, 1.839, -17.154], [-14.694, 1.84, -17.153], [-7.032, 1.837, -17.148], [-4.485, 1.836, -17.146], [-9.475, 4.609, -17.13], [-2.04, 4.612, -17.126], [-12.179, 4.625, -17.112], [-14.717, 4.626, -17.108], [-2.038, 1.864, -17.087], [-9.477, 1.866, -17.092], [-5.759, 0.414, -16.07], [-10.844, 0.539, -15.95], [-0.666, 0.542, -15.951], [-13.449, 3.186, -15.886], [-3.376, 3.22, -15.805], [-8.139, 3.221, -15.806], [-0.745, 3.29, -14.707], [-10.77, 3.289, -14.706], [-3.832, 0.119, -13.79], [-7.688, 0.118, -13.79], [-13.452, 1.129, -13.742], [-5.76, 1.681, -13.632], [-1.792, 1.457, -13.379], [-9.725, 1.457, -13.378], [-11.508, 5.195, -13.302], [-0.01, 5.194, -13.301], [-3.811, 4.24, -11.709], [-7.711, 4.24, -11.707], [-13.454, 2.514, -11.647], [-5.761, 2.885, -11.644], [-1.949, 2.761, -11.453], [-9.572, 2.76, -11.452], [-11.576, 3.943, -11.375], [-15.331, 3.944, -11.374], [-5.762, 1.45, -9.711], [-3.865, 0.034, -9.684], [-7.659, 0.033, -9.683], [-13.455, 1.327, -9.61], [-1.934, 1.349, -9.582], [-9.59, 1.348, -9.582], [-11.536, 5.424, -9.555], [-15.374, 5.425, -9.554], [-3.859, 4.101, -7.742], [-7.67, 4.1, -7.741], [-5.764, 2.726, -7.727], [-13.457, 2.72, -7.698], [-1.935, 2.728, -7.679], [-9.594, 2.727, -7.679], [-0.002, 4.07, -7.649], [-11.526, 4.07, -7.649], [-13.46, 1.359, -5.772], [-9.597, 1.361, -5.764], [-5.766, 1.369, -5.788], [-1.936, 1.361, -5.764], [-11.53, 0.009, -5.753], [-7.68, -0.005, -5.787], [-3.853, -0.005, -5.787], [-0.003, 0.009, -5.752], [-11.539, 4.08, -3.846], [-7.693, 4.08, -3.846], [-3.846, 4.08, -3.846], [0.0, 4.08, -3.846], [-9.616, 2.72, -3.846], [-5.77, 2.72, -3.846], [-1.923, 2.72, -3.846], [-13.462, 2.72, -3.846], [-9.616, 1.36, -1.923], [-5.77, 1.36, -1.923], [-1.923, 1.36, -1.923], [-13.462, 1.36, -1.923], [-7.693, 0.0, -1.923], [-3.846, 0.0, -1.923], [0.0, 0.0, -1.923], [-11.539, 0.0, -1.923], [-7.693, 4.08, 0.0], [-3.846, 4.08, 0.0], [0.0, 4.08, 0.0], [-11.539, 4.08, 0.0], [-5.77, 2.72, 0.0], [-1.923, 2.72, 0.0], [-13.462, 2.72, 0.0], [-9.616, 2.72, 0.0], [-5.77, 1.36, 1.923], [-1.923, 1.36, 1.923], [-13.462, 1.36, 1.923], [-9.616, 1.36, 1.923], [-3.846, 0.0, 1.923], [0.0, 0.0, 1.923], [-11.539, 0.0, 1.923], [-7.693, 0.0, 1.923], [-3.846, 4.08, 3.846], [0.0, 4.08, 3.846], [-11.539, 4.08, 3.846], [-7.693, 4.08, 3.846], [-1.923, 2.72, 3.846], [-13.462, 2.72, 3.846], [-9.616, 2.72, 3.846], [-5.77, 2.72, 3.846], [-1.918, 1.343, 5.743], [-13.457, 1.354, 5.768], [-9.62, 1.37, 5.788], [-5.788, 1.368, 5.787], [0.012, -0.012, 5.788], [-11.54, -0.013, 5.789], [-7.704, 0.002, 5.77], [-3.858, 0.014, 5.744], [-3.864, 4.073, 7.634], [-1.917, 2.719, 7.636], [-15.376, 4.046, 7.713], [-11.543, 4.068, 7.727], [-5.79, 2.747, 7.713], [-9.621, 2.725, 7.728], [-7.701, 4.119, 7.715], [-13.464, 2.676, 7.712], [-3.893, 0.078, 9.479], [-1.892, 1.272, 9.479], [-13.491, 1.233, 9.594], [-7.679, 0.117, 9.6], [-11.535, 5.385, 9.684], [-9.636, 1.405, 9.685], [-0.017, 5.278, 9.728], [-5.766, 1.513, 9.73], [-3.809, 4.221, 11.394], [-1.976, 2.563, 11.398], [-13.456, 2.423, 11.568], [-7.72, 4.364, 11.575], [-11.579, 4.049, 11.646], [-9.601, 2.738, 11.649], [-15.362, 3.934, 11.798], [-5.811, 2.849, 11.804], [-2.898, 0.666, 12.743], [-10.583, 0.662, 13.711], [-5.573, 0.579, 13.785], [-0.227, 0.748, 13.787], [-2.912, 3.378, 13.976], [-7.974, 3.229, 14.032], [-13.198, 3.536, 14.034], [-11.822, 2.051, 15.006], [-9.352, 4.712, 15.009], [-1.534, 2.057, 15.107], [-4.275, 4.711, 15.111], [-11.821, 4.851, 15.12], [-9.349, 1.916, 15.123], [-6.746, 4.689, 15.137], [-14.436, 2.079, 15.13], [-1.526, 4.744, 15.131], [-4.281, 2.017, 15.138], [-14.478, 4.881, 15.157], [-6.703, 1.883, 15.164], [-2.903, 0.661, 16.358], [-10.585, 3.382, 16.449], [-13.12, 0.707, 16.452], [-8.055, 0.619, 16.462], [-0.332, 3.413, 16.471], [-5.47, 3.351, 16.478], [-4.177, 1.987, 17.7], [-1.63, 4.77, 17.695], [-9.315, 2.003, 17.717], [-6.745, 4.733, 17.733], [-14.437, 2.031, 17.72], [-11.856, 4.765, 17.709], [-6.761, 1.976, 17.728], [-4.18, 4.755, 17.689], [-11.843, 2.034, 17.723], [-9.328, 4.726, 17.731], [-1.624, 2.009, 17.682], [-14.42, 4.786, 17.714], [-8.029, 3.365, 18.988], [-5.467, 0.648, 19.0], [-13.145, 3.398, 18.966], [-10.583, 0.663, 19.009], [-2.904, 3.38, 18.963], [-0.335, 0.673, 18.978], [-4.182, 4.727, 20.273], [-1.624, 2.024, 20.257], [-9.303, 4.739, 20.298], [-6.746, 2.013, 20.295], [-14.433, 4.749, 20.26], [-11.865, 2.033, 20.279], [-6.749, 4.734, 20.296], [-4.185, 2.021, 20.269], [-11.864, 4.736, 20.279], [-9.306, 2.021, 20.3], [-1.621, 4.742, 20.251], [-14.428, 2.027, 20.258], [-8.024, 0.656, 21.595], [-5.462, 3.379, 21.579], [-13.148, 0.664, 21.546], [-10.587, 3.384, 21.589], [-2.902, 0.658, 21.536], [-0.333, 3.378, 21.544], [-4.175, 2.009, 22.842], [-1.624, 4.742, 22.792], [-9.325, 2.001, 22.866], [-6.72, 4.756, 22.868], [-14.436, 2.009, 22.8], [-11.872, 4.764, 22.854], [-6.723, 2.001, 22.864], [-4.179, 4.759, 22.851], [-11.874, 2.012, 22.845], [-9.327, 4.759, 22.872], [-1.615, 2.005, 22.799], [-14.427, 4.742, 22.793]]}}, {"contact_face": "(100)", "contact_strains_percent": [4.6, -1.4], "area_angstrom2": 83.7, "formula": "H53Si100Y30", "electron_barrier_eV": 0.58, "hole_barrier_eV": 0.54, "interface_energy_J_per_m2": 0.76, "k_mesh": [4, 4, 1], "largest_force_eV_per_angstrom": 0.055, "relaxation_settled": true, "thickest_mixed_layer_angstrom": 0.0, "contact_atoms": 83, "contact_atoms_over_3.6_angstrom_from_the_semiconductors": 51, "structure_from_the_learned_potential": {"lattice_angstrom": [[7.693, 0.0, 0.0], [0.0, 10.879, 0.0], [-3.317, 3.235, 36.641]], "species": ["H", "H", "H", "H", "H", "H", "H", "H", "H", "H", "H", "H", "H", "H", "H", "Y", "Y", "Y", "Y", "H", "H", "Y", "Y", "Si", "Si", "Si", "Si", "Si", "Si", "Si", "Si", "Si", "Si", "Si", "Si", "Si", "Si", "Si", "Si", "Si", "Si", "Si", "Si", "Si", "Si", "Si", "Si", "Si", "Si", "Si", "Si", "Si", "Si", "Si", "Si", "Si", "Si", "Si", "Si", "Si", "Si", "Si", "Si", "Si", "Si", "Si", "Si", "Si", "Si", "Si", "Si", "Si", "Si", "Si", "Si", "Si", "Si", "Si", "Si", "Si", "Si", "Si", "Si", "Si", "Si", "Si", "Si", "Si", "Si", "Si", "Si", "Si", "Si", "Si", "Si", "Si", "Si", "Si", "Si", "Si", "Si", "Si", "Si", "Si", "Si", "Si", "Si", "Si", "Si", "Si", "Si", "Si", "Si", "Si", "Si", "Si", "Si", "Si", "Si", "Si", "Si", "Si", "Si", "Y", "Y", "Y", "Y", "Y", "Y", "H", "H", "H", "H", "H", "H", "H", "H", "H", "H", "H", "H", "Y", "Y", "Y", "Y", "Y", "Y", "H", "H", "H", "H", "H", "H", "H", "H", "H", "H", "H", "H", "Y", "Y", "Y", "Y", "Y", "Y", "H", "H", "H", "H", "H", "H", "H", "H", "H", "H", "H", "H", "Y", "Y", "Y", "Y", "Y", "Y"], "cartesian_positions_angstrom": [[5.78, 10.647, -15.623], [1.945, 10.607, -15.655], [1.901, 3.731, -15.233], [3.844, 1.705, -15.37], [5.867, 3.776, -15.309], [5.777, 7.156, -15.151], [1.931, 7.179, -15.148], [0.007, 1.793, -15.105], [3.838, 5.518, -15.079], [7.714, 5.407, -14.967], [3.862, 8.879, -15.267], [7.69, 8.866, -15.23], [3.858, 10.598, -14.396], [7.72, 10.574, -14.328], [3.983, 3.631, -14.124], [1.957, 9.31, -13.984], [5.761, 9.301, -13.987], [1.998, 5.337, -13.746], [5.684, 5.276, -13.765], [1.984, 0.421, -13.158], [5.741, 0.409, -13.145], [3.864, 1.512, -13.248], [7.708, 1.211, -12.855], [7.708, 4.375, -11.626], [3.861, 9.326, -11.604], [5.763, 2.987, -11.529], [3.86, 4.429, -11.498], [7.706, 9.282, -11.572], [1.948, 7.826, -11.589], [1.962, 2.988, -11.533], [5.767, 7.825, -11.589], [3.857, 10.854, -9.768], [5.778, 1.399, -9.737], [7.702, 10.852, -9.755], [1.936, 1.396, -9.742], [7.702, 5.442, -9.534], [1.924, 6.788, -9.518], [5.787, 6.787, -9.519], [3.855, 5.48, -9.444], [3.853, 9.586, -7.74], [7.7, 9.582, -7.728], [5.785, 2.669, -7.716], [1.922, 2.666, -7.719], [1.929, 8.226, -7.684], [7.702, 4.029, -7.677], [5.777, 8.226, -7.684], [3.853, 4.012, -7.647], [5.774, 6.815, -5.78], [5.775, 1.351, -5.767], [1.927, 6.813, -5.78], [1.927, 1.351, -5.768], [0.003, 0.008, -5.77], [0.002, 5.439, -5.777], [3.85, 0.005, -5.774], [3.851, 5.438, -5.767], [0.0, 9.519, -3.846], [0.0, 4.08, -3.846], [3.846, 9.519, -3.846], [3.846, 4.08, -3.846], [1.923, 2.72, -3.846], [1.923, 8.159, -3.846], [5.77, 2.72, -3.846], [5.77, 8.159, -3.846], [1.923, 1.36, -1.923], [1.923, 6.8, -1.923], [5.77, 1.36, -1.923], [5.77, 6.8, -1.923], [3.846, 5.44, -1.923], [3.846, 0.0, -1.923], [0.0, 5.44, -1.923], [0.0, 0.0, -1.923], [3.846, 4.08, 0.0], [3.846, 9.519, 0.0], [0.0, 4.08, 0.0], [0.0, 9.519, 0.0], [5.77, 8.159, 0.0], [5.77, 2.72, 0.0], [1.923, 8.159, 0.0], [1.923, 2.72, 0.0], [5.77, 6.8, 1.923], [5.77, 1.36, 1.923], [1.923, 6.8, 1.923], [1.923, 1.36, 1.923], [0.0, 0.0, 1.923], [0.0, 5.44, 1.923], [3.846, 0.0, 1.923], [3.846, 5.44, 1.923], [0.0, 9.519, 3.846], [0.0, 4.08, 3.846], [3.846, 9.519, 3.846], [3.846, 4.08, 3.846], [1.923, 2.72, 3.846], [1.923, 8.159, 3.846], [5.77, 2.72, 3.846], [5.77, 8.159, 3.846], [1.943, 1.304, 5.736], [1.892, 6.853, 5.818], [5.789, 1.303, 5.735], [5.739, 6.853, 5.819], [3.819, 5.512, 5.728], [3.857, -0.07, 5.807], [-0.027, 5.511, 5.728], [0.012, -0.069, 5.807], [1.973, 2.8, 7.526], [5.82, 2.799, 7.525], [3.915, 4.12, 7.583], [0.067, 4.12, 7.584], [7.613, 9.465, 7.786], [3.766, 9.465, 7.786], [1.892, 8.068, 7.887], [5.738, 8.068, 7.888], [7.354, 0.19, 9.504], [3.508, 0.19, 9.504], [1.528, 1.582, 9.448], [5.375, 1.583, 9.448], [0.314, 5.207, 9.659], [4.16, 5.207, 9.658], [2.183, 6.686, 9.876], [6.029, 6.685, 9.876], [0.617, 3.198, 11.016], [4.464, 3.198, 11.016], [4.436, 10.346, 11.497], [0.59, 10.346, 11.496], [2.495, 4.967, 12.284], [6.341, 4.967, 12.284], [2.482, 8.54, 12.324], [6.328, 8.54, 12.324], [2.51, 1.385, 12.368], [6.357, 1.385, 12.368], [4.415, 5.004, 13.578], [0.569, 5.003, 13.577], [4.407, 8.51, 13.653], [0.561, 8.51, 13.652], [2.475, 6.743, 13.67], [6.321, 6.744, 13.671], [4.427, 1.414, 13.722], [0.581, 1.414, 13.722], [2.503, 3.224, 13.734], [6.351, 3.224, 13.735], [2.431, 10.377, 13.764], [6.277, 10.376, 13.764], [0.521, 10.406, 14.876], [4.368, 10.406, 14.876], [4.417, 3.19, 14.95], [4.397, 6.764, 14.958], [0.551, 6.764, 14.956], [0.571, 3.189, 14.952], [2.469, 6.799, 16.22], [2.487, 3.169, 16.224], [2.453, 10.405, 16.221], [6.321, 6.799, 16.22], [6.331, 3.17, 16.223], [6.297, 10.403, 16.221], [0.54, 8.6, 16.272], [0.556, 4.976, 16.305], [0.546, 1.347, 16.259], [4.387, 8.602, 16.274], [4.402, 4.974, 16.308], [4.392, 1.349, 16.265], [6.326, 4.995, 17.547], [6.311, 1.33, 17.52], [6.316, 8.598, 17.551], [2.48, 4.996, 17.547], [2.479, 1.329, 17.522], [2.468, 8.599, 17.547], [0.557, 5.021, 18.818], [0.545, 1.314, 18.772], [0.55, 8.58, 18.83], [4.403, 5.019, 18.846], [4.395, 1.327, 18.823], [4.39, 8.585, 18.84], [6.328, 6.788, 18.912], [6.303, 3.174, 18.779], [6.303, 10.408, 18.897], [2.475, 6.788, 18.903], [2.49, 3.173, 18.784], [2.479, 10.407, 18.897], [4.391, 3.198, 20.151], [4.391, 10.375, 20.179], [4.413, 6.803, 20.233], [0.552, 3.155, 20.075], [0.546, 10.391, 20.139], [0.562, 6.805, 20.289]]}, "structure_relaxed_in_r2scan": {"lattice_angstrom": [[7.693, 0.0, 0.0], [0.0, 10.879, 0.0], [-3.311, 3.239, 36.64]], "species": ["H", "H", "H", "H", "H", "H", "H", "H", "H", "H", "H", "H", "H", "H", "H", "Y", "Y", "Y", "Y", "H", "H", "Y", "Y", "Si", "Si", "Si", "Si", "Si", "Si", "Si", "Si", "Si", "Si", "Si", "Si", "Si", "Si", "Si", "Si", "Si", "Si", "Si", "Si", "Si", "Si", "Si", "Si", "Si", "Si", "Si", "Si", "Si", "Si", "Si", "Si", "Si", "Si", "Si", "Si", "Si", "Si", "Si", "Si", "Si", "Si", "Si", "Si", "Si", "Si", "Si", "Si", "Si", "Si", "Si", "Si", "Si", "Si", "Si", "Si", "Si", "Si", "Si", "Si", "Si", "Si", "Si", "Si", "Si", "Si", "Si", "Si", "Si", "Si", "Si", "Si", "Si", "Si", "Si", "Si", "Si", "Si", "Si", "Si", "Si", "Si", "Si", "Si", "Si", "Si", "Si", "Si", "Si", "Si", "Si", "Si", "Si", "Si", "Si", "Si", "Si", "Si", "Si", "Si", "Y", "Y", "Y", "Y", "Y", "Y", "H", "H", "H", "H", "H", "H", "H", "H", "H", "H", "H", "H", "Y", "Y", "Y", "Y", "Y", "Y", "H", "H", "H", "H", "H", "H", "H", "H", "H", "H", "H", "H", "Y", "Y", "Y", "Y", "Y", "Y", "H", "H", "H", "H", "H", "H", "H", "H", "H", "H", "H", "H", "Y", "Y", "Y", "Y", "Y", "Y"], "cartesian_positions_angstrom": [[5.778, 10.575, -15.668], [1.944, 10.56, -15.675], [1.885, 3.726, -15.292], [3.858, 1.696, -15.384], [5.839, 3.733, -15.298], [5.774, 7.135, -15.136], [1.943, 7.139, -15.135], [0.015, 1.773, -15.156], [3.857, 5.53, -15.072], [7.707, 5.374, -14.981], [3.859, 8.837, -15.243], [7.704, 8.816, -15.202], [3.857, 10.571, -14.394], [7.707, 10.55, -14.342], [3.865, 3.68, -14.114], [1.956, 9.324, -13.993], [5.761, 9.325, -13.994], [2.033, 5.249, -13.746], [5.681, 5.246, -13.745], [1.967, 0.432, -13.24], [5.749, 0.43, -13.235], [3.858, 1.476, -13.258], [7.705, 1.245, -12.942], [7.704, 4.369, -11.608], [3.856, 9.322, -11.623], [5.76, 2.972, -11.547], [3.857, 4.426, -11.516], [7.703, 9.301, -11.603], [1.941, 7.816, -11.604], [1.954, 2.972, -11.547], [5.771, 7.817, -11.604], [3.854, 10.845, -9.782], [5.769, 1.393, -9.732], [7.701, 10.85, -9.768], [1.94, 1.393, -9.731], [7.701, 5.441, -9.527], [1.923, 6.784, -9.523], [5.787, 6.785, -9.523], [3.855, 5.472, -9.453], [3.852, 9.589, -7.744], [7.699, 9.592, -7.732], [5.779, 2.666, -7.714], [1.925, 2.666, -7.714], [1.926, 8.228, -7.691], [7.698, 4.029, -7.675], [5.778, 8.228, -7.691], [3.852, 4.02, -7.646], [5.775, 6.817, -5.786], [5.772, 1.351, -5.766], [1.924, 6.817, -5.785], [1.928, 1.351, -5.766], [0.003, 0.008, -5.768], [0.003, 5.436, -5.779], [3.85, 0.002, -5.775], [3.85, 5.44, -5.767], [0.0, 9.519, -3.846], [0.0, 4.08, -3.846], [3.846, 9.519, -3.846], [3.846, 4.08, -3.846], [1.923, 2.72, -3.846], [1.923, 8.159, -3.846], [5.77, 2.72, -3.846], [5.77, 8.159, -3.846], [1.923, 1.36, -1.923], [1.923, 6.8, -1.923], [5.77, 1.36, -1.923], [5.77, 6.8, -1.923], [3.846, 5.44, -1.923], [3.846, 0.0, -1.923], [0.0, 5.44, -1.923], [0.0, 0.0, -1.923], [3.846, 4.08, 0.0], [3.846, 9.519, 0.0], [0.0, 4.08, 0.0], [0.0, 9.519, 0.0], [5.77, 8.159, 0.0], [5.77, 2.72, 0.0], [1.923, 8.159, 0.0], [1.923, 2.72, 0.0], [5.77, 6.8, 1.923], [5.77, 1.36, 1.923], [1.923, 6.8, 1.923], [1.923, 1.36, 1.923], [0.0, 0.0, 1.923], [0.0, 5.44, 1.923], [3.846, 0.0, 1.923], [3.846, 5.44, 1.923], [0.0, 9.519, 3.846], [0.0, 4.08, 3.846], [3.846, 9.519, 3.846], [3.846, 4.08, 3.846], [1.923, 2.72, 3.846], [1.923, 8.159, 3.846], [5.77, 2.72, 3.846], [5.77, 8.159, 3.846], [1.952, 1.303, 5.738], [1.894, 6.866, 5.822], [5.799, 1.303, 5.738], [5.741, 6.866, 5.822], [3.825, 5.522, 5.722], [3.867, -0.07, 5.812], [-0.022, 5.522, 5.722], [0.02, -0.071, 5.812], [1.998, 2.815, 7.512], [5.845, 2.816, 7.511], [3.934, 4.136, 7.573], [0.088, 4.136, 7.573], [7.607, 9.48, 7.804], [3.761, 9.48, 7.803], [1.885, 8.081, 7.894], [5.731, 8.081, 7.894], [7.404, 0.234, 9.516], [3.56, 0.235, 9.513], [1.56, 1.625, 9.439], [5.407, 1.627, 9.438], [0.284, 5.211, 9.656], [4.13, 5.21, 9.655], [2.146, 6.688, 9.901], [5.991, 6.686, 9.901], [0.591, 3.193, 11.006], [4.439, 3.195, 11.008], [4.406, 10.295, 11.501], [0.563, 10.296, 11.503], [2.508, 4.932, 12.277], [6.359, 4.932, 12.28], [2.466, 8.52, 12.353], [6.313, 8.521, 12.35], [2.495, 1.362, 12.382], [6.34, 1.362, 12.383], [4.433, 5.021, 13.552], [0.587, 5.019, 13.553], [4.39, 8.468, 13.669], [0.542, 8.47, 13.667], [2.48, 6.708, 13.674], [6.325, 6.711, 13.673], [4.402, 1.394, 13.712], [0.556, 1.397, 13.712], [2.5, 3.196, 13.73], [6.348, 3.194, 13.731], [2.442, 10.376, 13.778], [6.286, 10.374, 13.776], [0.515, 10.389, 14.876], [4.36, 10.388, 14.88], [4.417, 3.177, 14.977], [4.403, 6.746, 14.992], [0.557, 6.749, 14.987], [0.57, 3.174, 14.984], [2.474, 6.786, 16.213], [2.492, 3.145, 16.198], [2.455, 10.39, 16.209], [6.33, 6.787, 16.214], [6.333, 3.146, 16.197], [6.306, 10.389, 16.209], [0.541, 8.578, 16.284], [0.559, 4.969, 16.306], [0.548, 1.323, 16.246], [4.39, 8.582, 16.278], [4.404, 4.962, 16.304], [4.395, 1.329, 16.243], [6.328, 4.965, 17.512], [6.311, 1.328, 17.508], [6.307, 8.586, 17.559], [2.479, 4.966, 17.512], [2.48, 1.328, 17.51], [2.476, 8.586, 17.556], [0.554, 5.016, 18.834], [0.548, 1.287, 18.774], [0.547, 8.57, 18.815], [4.401, 4.994, 18.854], [4.396, 1.3, 18.822], [4.391, 8.574, 18.818], [6.33, 6.749, 18.915], [6.309, 3.175, 18.793], [6.31, 10.404, 18.887], [2.465, 6.75, 18.915], [2.486, 3.175, 18.794], [2.477, 10.401, 18.887], [4.396, 3.162, 20.122], [4.392, 10.359, 20.148], [4.399, 6.796, 20.203], [0.551, 3.132, 20.055], [0.546, 10.373, 20.118], [0.55, 6.814, 20.283]]}}, {"contact_face": "(110)", "contact_strains_percent": [4.6, 4.6], "area_angstrom2": 62.8, "formula": "H42Si74Y24", "electron_barrier_eV": 0.66, "hole_barrier_eV": 0.46, "interface_energy_J_per_m2": 0.75, "k_mesh": [4, 4, 1], "largest_force_eV_per_angstrom": 0.071, "relaxation_settled": true, "thickest_mixed_layer_angstrom": 0.0, "contact_atoms": 66, "contact_atoms_over_3.6_angstrom_from_the_semiconductors": 36, "structure_from_the_learned_potential": {"lattice_angstrom": [[3.846, 5.44, 0.0], [-7.693, 5.44, 0.0], [-3.347, 0.779, 37.407]], "species": ["H", "H", "H", "H", "H", "H", "H", "Y", "Y", "Y", "H", "H", "H", "Y", "Y", "Y", "Si", "Si", "Si", "Si", "Si", "Si", "Si", "Si", "Si", "Si", "Si", "Si", "Si", "Si", "Si", "Si", "Si", "Si", "Si", "Si", "Si", "Si", "Si", "Si", "Si", "Si", "Si", "Si", "Si", "Si", "Si", "Si", "Si", "Si", "Si", "Si", "Si", "Si", "Si", "Si", "Si", "Si", "Si", "Si", "Si", "Si", "Si", "Si", "Si", "Si", "Si", "Si", "Si", "Si", "Si", "Si", "Si", "Si", "Si", "Si", "Si", "Si", "Si", "Si", "Si", "Si", "Si", "Si", "Si", "Si", "Si", "Si", "Si", "Si", "Y", "Y", "Y", "H", "H", "Y", "Y", "H", "Y", "H", "H", "H", "H", "H", "Y", "Y", "Y", "H", "H", "H", "H", "H", "H", "Y", "Y", "Y", "H", "H", "H", "H", "H", "H", "Y", "Y", "Y", "H", "H", "H", "H", "H", "H", "Y", "Y", "Y", "H", "H", "H", "H", "H", "H"], "cartesian_positions_angstrom": [[-4.718, 8.98, -14.533], [1.066, 4.934, -14.261], [-1.364, 3.846, -14.241], [-4.178, 3.1, -14.219], [-5.382, 6.56, -14.232], [-2.784, 7.514, -14.249], [-0.238, 0.54, -14.106], [0.618, 2.723, -14.152], [-2.342, 9.726, -14.07], [-0.83, 6.212, -14.0], [1.112, 7.14, -13.346], [-2.639, 5.357, -13.314], [-4.65, 4.741, -12.712], [-4.012, 6.682, -12.372], [2.234, 5.69, -12.276], [-2.934, 3.538, -12.231], [-0.156, 4.243, -11.56], [-1.667, 8.007, -11.442], [1.739, 2.885, -11.4], [-3.542, 9.425, -11.352], [-1.974, 1.52, -9.764], [-3.815, 5.313, -9.768], [-5.719, 6.8, -9.589], [-0.009, 0.07, -9.565], [0.023, 5.454, -9.568], [-1.947, 6.742, -9.528], [-1.919, 2.727, -7.737], [-3.852, 4.092, -7.748], [-3.851, 9.546, -7.668], [-5.736, 8.156, -7.668], [0.027, 4.056, -7.689], [-1.933, 8.181, -7.677], [-1.921, 6.802, -5.77], [-5.754, 6.79, -5.758], [-1.93, 1.372, -5.79], [-3.837, 5.429, -5.788], [-0.004, 0.019, -5.753], [0.004, 5.435, -5.776], [-3.846, 4.08, -3.846], [-3.846, 9.519, -3.846], [0.0, 4.08, -3.846], [-1.923, 8.159, -3.846], [1.923, 2.72, -3.846], [-1.923, 2.72, -3.846], [-1.923, 6.8, -1.923], [-5.77, 6.8, -1.923], [-1.923, 1.36, -1.923], [-3.846, 5.44, -1.923], [0.0, 0.0, -1.923], [0.0, 5.44, -1.923], [-3.846, 4.08, 0.0], [-3.846, 9.519, 0.0], [0.0, 4.08, 0.0], [-1.923, 8.159, 0.0], [1.923, 2.72, 0.0], [-1.923, 2.72, 0.0], [-1.923, 6.8, 1.923], [-5.77, 6.8, 1.923], [-1.923, 1.36, 1.923], [-3.846, 5.44, 1.923], [0.0, 0.0, 1.923], [0.0, 5.44, 1.923], [-3.846, 4.08, 3.846], [-3.846, 9.519, 3.846], [0.0, 4.08, 3.846], [-1.923, 8.159, 3.846], [1.923, 2.72, 3.846], [-1.923, 2.72, 3.846], [-1.924, 6.8, 5.763], [-5.76, 6.777, 5.754], [-1.942, 1.376, 5.804], [-3.835, 5.418, 5.805], [-0.017, 0.018, 5.755], [-0.006, 5.433, 5.765], [-0.002, 4.044, 7.66], [-1.936, 8.186, 7.659], [-3.864, 9.511, 7.644], [1.925, 2.718, 7.647], [-3.857, 4.091, 7.788], [-1.926, 2.698, 7.789], [0.012, 5.466, 9.503], [-1.96, 6.761, 9.502], [-3.832, 10.841, 9.57], [-5.799, 6.82, 9.57], [-1.942, 1.43, 9.803], [-3.845, 5.351, 9.804], [-2.96, 9.7, 11.491], [1.03, 2.526, 11.491], [-0.347, 4.379, 11.509], [-1.611, 7.823, 11.523], [-2.905, 3.387, 12.175], [2.258, 5.318, 12.278], [-4.216, 6.891, 12.287], [1.147, 6.93, 13.295], [-3.104, 5.281, 13.304], [-0.978, 6.102, 13.928], [-2.322, 9.677, 14.204], [-1.574, 3.749, 14.166], [0.364, 2.525, 14.203], [-0.349, 0.271, 14.197], [-0.389, 8.458, 14.166], [-5.453, 6.501, 14.204], [-2.949, 7.509, 14.231], [0.987, 4.7, 14.223], [-4.191, 7.002, 16.006], [2.235, 5.203, 15.994], [-2.908, 3.383, 15.952], [-2.267, 5.632, 15.896], [-3.587, 9.273, 16.003], [-1.011, 2.021, 15.976], [0.301, 6.578, 15.891], [-4.8, 4.753, 15.983], [1.633, 2.936, 15.999], [0.306, 2.479, 17.804], [-0.987, 6.097, 17.757], [-6.109, 4.289, 17.817], [-5.488, 6.553, 17.829], [0.913, 4.743, 17.783], [-0.378, 8.351, 17.757], [-2.878, 7.468, 17.806], [-0.296, 0.228, 17.803], [-1.609, 3.855, 17.764], [-2.934, 3.374, 19.572], [-4.181, 7.007, 19.643], [2.245, 5.204, 19.595], [-1.019, 2.015, 19.598], [-2.274, 5.66, 19.612], [-3.56, 9.264, 19.652], [1.61, 2.93, 19.63], [0.312, 6.569, 19.59], [-4.814, 4.756, 19.646], [-6.106, 4.286, 21.464], [0.244, 2.521, 21.415], [-0.932, 6.059, 21.429], [-0.34, 8.35, 21.427], [-5.483, 6.539, 21.474], [0.987, 4.772, 21.321], [-1.688, 3.823, 21.307], [-2.886, 7.49, 21.473], [-0.319, 0.225, 21.437]]}, "structure_relaxed_in_r2scan": {"lattice_angstrom": [[3.846, 5.44, 0.0], [-7.693, 5.44, 0.0], [-3.337, 0.792, 37.371]], "species": ["H", "H", "H", "H", "H", "H", "H", "Y", "Y", "Y", "H", "H", "H", "Y", "Y", "Y", "Si", "Si", "Si", "Si", "Si", "Si", "Si", "Si", "Si", "Si", "Si", "Si", "Si", "Si", "Si", "Si", "Si", "Si", "Si", "Si", "Si", "Si", "Si", "Si", "Si", "Si", "Si", "Si", "Si", "Si", "Si", "Si", "Si", "Si", "Si", "Si", "Si", "Si", "Si", "Si", "Si", "Si", "Si", "Si", "Si", "Si", "Si", "Si", "Si", "Si", "Si", "Si", "Si", "Si", "Si", "Si", "Si", "Si", "Si", "Si", "Si", "Si", "Si", "Si", "Si", "Si", "Si", "Si", "Si", "Si", "Si", "Si", "Si", "Si", "Y", "Y", "Y", "H", "H", "Y", "Y", "H", "Y", "H", "H", "H", "H", "H", "Y", "Y", "Y", "H", "H", "H", "H", "H", "H", "Y", "Y", "Y", "H", "H", "H", "H", "H", "H", "Y", "Y", "Y", "H", "H", "H", "H", "H", "H", "Y", "Y", "Y", "H", "H", "H", "H", "H", "H"], "cartesian_positions_angstrom": [[-4.769, 8.939, -14.443], [1.054, 4.96, -14.263], [-1.442, 3.81, -14.202], [-4.181, 3.064, -14.247], [-5.396, 6.545, -14.223], [-2.776, 7.483, -14.262], [-0.256, 0.56, -14.096], [0.623, 2.738, -14.165], [-2.29, 9.705, -14.09], [-0.834, 6.213, -14.004], [1.025, 7.087, -13.233], [-2.505, 5.432, -13.048], [-4.564, 4.756, -12.812], [-4.03, 6.71, -12.36], [2.248, 5.66, -12.265], [-2.925, 3.55, -12.232], [-0.142, 4.215, -11.564], [-1.659, 8.038, -11.446], [1.699, 2.849, -11.4], [-3.489, 9.466, -11.365], [-1.989, 1.502, -9.762], [-3.819, 5.322, -9.769], [-5.734, 6.792, -9.576], [-0.011, 0.065, -9.552], [0.004, 5.448, -9.562], [-1.947, 6.743, -9.531], [-1.929, 2.719, -7.737], [-3.85, 4.097, -7.743], [-3.85, 9.547, -7.663], [-5.739, 8.15, -7.664], [0.016, 4.047, -7.693], [-1.925, 8.184, -7.686], [-1.919, 6.808, -5.772], [-5.755, 6.791, -5.754], [-1.934, 1.369, -5.789], [-3.834, 5.432, -5.788], [-0.005, 0.018, -5.751], [-0.002, 5.431, -5.778], [-3.846, 4.08, -3.846], [-3.846, 9.519, -3.846], [0.0, 4.08, -3.846], [-1.923, 8.159, -3.846], [1.923, 2.72, -3.846], [-1.923, 2.72, -3.846], [-1.923, 6.8, -1.923], [-5.77, 6.8, -1.923], [-1.923, 1.36, -1.923], [-3.846, 5.44, -1.923], [0.0, 0.0, -1.923], [0.0, 5.44, -1.923], [-3.846, 4.08, 0.0], [-3.846, 9.519, 0.0], [0.0, 4.08, 0.0], [-1.923, 8.159, 0.0], [1.923, 2.72, 0.0], [-1.923, 2.72, 0.0], [-1.923, 6.8, 1.923], [-5.77, 6.8, 1.923], [-1.923, 1.36, 1.923], [-3.846, 5.44, 1.923], [0.0, 0.0, 1.923], [0.0, 5.44, 1.923], [-3.846, 4.08, 3.846], [-3.846, 9.519, 3.846], [0.0, 4.08, 3.846], [-1.923, 8.159, 3.846], [1.923, 2.72, 3.846], [-1.923, 2.72, 3.846], [-1.921, 6.805, 5.766], [-5.758, 6.779, 5.759], [-1.943, 1.372, 5.799], [-3.83, 5.422, 5.799], [-0.015, 0.016, 5.76], [-0.008, 5.43, 5.768], [-0.003, 4.036, 7.666], [-1.929, 8.196, 7.664], [-3.865, 9.519, 7.656], [1.933, 2.714, 7.655], [-3.849, 4.101, 7.771], [-1.928, 2.69, 7.772], [0.015, 5.476, 9.492], [-1.948, 6.752, 9.488], [-3.826, 10.849, 9.588], [-5.797, 6.818, 9.585], [-1.949, 1.444, 9.805], [-3.83, 5.345, 9.803], [-3.002, 9.654, 11.518], [1.082, 2.58, 11.511], [-0.335, 4.401, 11.524], [-1.621, 7.806, 11.533], [-2.902, 3.392, 12.192], [2.246, 5.36, 12.278], [-4.196, 6.849, 12.287], [1.121, 6.923, 13.314], [-3.039, 5.299, 13.292], [-0.981, 6.109, 13.925], [-2.345, 9.648, 14.222], [-1.579, 3.732, 14.16], [0.387, 2.565, 14.202], [-0.347, 0.291, 14.183], [-0.376, 8.485, 14.153], [-5.451, 6.472, 14.188], [-2.956, 7.476, 14.219], [0.994, 4.729, 14.217], [-4.2, 7.008, 16.022], [2.248, 5.194, 16.008], [-2.915, 3.389, 15.966], [-2.271, 5.625, 15.897], [-3.605, 9.268, 16.001], [-1.014, 2.025, 15.972], [0.308, 6.582, 15.901], [-4.794, 4.752, 15.978], [1.64, 2.943, 15.995], [0.31, 2.462, 17.792], [-0.988, 6.112, 17.73], [-6.117, 4.304, 17.804], [-5.512, 6.546, 17.812], [0.893, 4.74, 17.764], [-0.394, 8.346, 17.742], [-2.861, 7.471, 17.789], [-0.288, 0.234, 17.793], [-1.583, 3.852, 17.744], [-2.922, 3.382, 19.559], [-4.182, 7.0, 19.608], [2.224, 5.206, 19.577], [-1.042, 2.015, 19.571], [-2.28, 5.651, 19.596], [-3.59, 9.254, 19.633], [1.618, 2.942, 19.627], [0.333, 6.574, 19.565], [-4.786, 4.761, 19.623], [-6.111, 4.292, 21.394], [0.225, 2.536, 21.373], [-0.932, 6.067, 21.387], [-0.335, 8.365, 21.414], [-5.493, 6.529, 21.45], [0.951, 4.744, 21.3], [-1.652, 3.848, 21.27], [-2.874, 7.489, 21.437], [-0.34, 0.214, 21.437]]}}], "notes_on_the_results": {"notes": ["at electron barriers under 0.11 eV the Fermi level is inside r²SCAN's own conduction band, whose electrons may hold the barrier up", "the search could add or remove atoms at the chemical potentials given, as if from a reservoir, and the interface energy includes what that gained; had the two crystals been their only source, with pure elements left over, the same cells would give 1.19 J/m², or less if those elements reacted in turn"]}, "run_times": ["structure search with the learned potential PET-MAD, 7 runs (96 to 261 atoms): 351 to 1,759 s each on 16 vCPUs (AMD EPYC, Intel Xeon).", "r²SCAN relaxation in our DFT code, 4 runs (96 to 211 atoms): 31 to 473 s each on 16 vCPUs (AMD EPYC, Intel Xeon).", "r²SCAN single point in our DFT code (96 atoms): 64 s on 16 vCPUs (AMD EPYC).", "r²SCAN single point in our DFT code, 3 runs (140 to 211 atoms): 84 to 405 s each on 16 vCPUs (Intel Xeon)."]}